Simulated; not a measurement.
{"formula": "LaCuW2O8", "space_group": "P-1", "property": "band gap", "method": {"name": "HSE06, without phonons or spin–orbit coupling, but for the values that name the coupling", "program": "dft", "known_error": "In our tests on 25 oxides of early transition metals to which it gave 2 to 4 eV, HSE06 missed the measured gap, mostly an edge of absorption, by 0.4 eV on average, and was usually too wide."}, "notes": ["HSE06's band edges were sought on its k-mesh, at points where the ground state's bands lie at or near their edges, and where its own levels pointed to a narrower gap. So a place that symmetry doesn't fix is usually taken from those bands, and is only rough.", "The change that spin–orbit coupling makes to the gap is from HSE06 made self-consistent with it.", "Coordinates of k are in the reciprocal axes of the conventional cell.", "The remaining notes are on the crystal's structure and ground state.", "A crystal with this formula and space group has been made, but this one began from another, predicted structure, and needn't have the same arrangement of atoms.", "r²SCAN binds monovalent Cu in oxides too weakly against divalent Cu and the metal, by about 0.1 eV for each Cu atom in our test against measurement. So it makes Cu₂O unstable against CuO and Cu, though the real one is stable."], "values": {"band_gap_eV": 2.66, "gap_type": "indirect", "valence_top_at": "zone-boundary point k = (0.5, −0.5, 0)", "conduction_bottom_at": "near k = (0.19, −0.52, 0.57)", "least_direct_gap_eV": 2.85, "least_direct_gap_at": "near k = (0.25, −0.52, 0.54)", "band_gap_with_spin_orbit_eV": 2.63, "least_direct_gap_with_spin_orbit_eV": 2.81}, "structure": {"cell": {"a": 4.969, "b": 6.058, "c": 6.368, "alpha": 109.22, "beta": 92.69, "gamma": 110}, "sites": [["La", "1a", 0, 0, 0], ["Cu", "1f", 0.5, 0, 0.5], ["W", "2i", 0.2441, 0.477, 0.6627], ["O", "2i", 0.022, 0.6854, 0.6568], ["O", "2i", 0.0174, 0.2599, 0.7705], ["O", "2i", 0.4694, 0.299, 0.5217], ["O", "2i", 0.4863, 0.7207, 0.9109]], "relaxed_in": "r²SCAN", "starting_structure": "a calculated one from the Alexandria database"}, "ground_state": {"method": "r²SCAN", "program": "dft", "energy_above_hull_meV_per_atom": 26, "band_gap_eV": 1.58, "band_gap_with_spin_orbit_eV": 1.55, "magnetic_order": "none"}, "notes_on_the_results": {"notes": ["The remaining notes are on the crystal's structure and ground state.", "Another structure of this formula, a measured one (COD 2002489) in space group P-1 too but with its atoms arranged differently, lies 13 meV per atom below the crystal."]}, "run_times": {"this_property": ["HSE06 single point with band energies, 2 runs (12 atoms): 15 s (36 k-points, bands at 3 k-points) and 17 s (64 k-points, bands at 2 k-points) on 16 vCPUs (AMD EPYC).", "HSE06+SOC single point with band energies (12 atoms, 36 k-points, bands at 3 k-points): 91 s on 16 vCPUs (AMD EPYC).", "Together these used 33 vCPU-minutes."]}}